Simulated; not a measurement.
{"subject": "Diffusion of one Pd adatom on V(110)", "series": ["Adatoms on V(110), in which the adatom changes", "Pd adatoms on metals' bcc (110) faces, in which the substrate's metal changes"], "substrate": "The cell has V₆₄ and one adatom, in 10.25 × 10.25 Å at 109°, and is 21.7 Å high. It was cut from the bcc crystal (a = 2.959 Å in PBEsol), with close-packed rows along x, and its lowest 32 atoms are held. The clean slab was relaxed in each semilocal method, also from one random shake, which found nothing lower by over 0.02 eV. No other reconstruction was tried, whatever the real face does.", "method": {"PBEsol": "Plane-wave PAW in the DFT code, with a cutoff of 420 eV (the middle of a smooth one), 3 × 3 k-points centred on Γ, Gaussian smearing of 0.15 eV extrapolated to zero, and a dipole correction. Sites and saddles were run without spin, unless a test of each found a lower magnetic state. Each site and saddle is converged to 0.03 eV/Å on DFT's own forces, and each saddle's DFT curvature along its path is negative or nearly zero, unless a doubt says otherwise. Forces had an SCF tolerance of 1e-6 eV an atom, which is looser than the default. Each energy had the default, and the program's search for lower electronic states. In a magnetic slab that search keeps the order of the slab's moments.", "r²SCAN+rVV10": "Converged in the same way at its own lattice constant (+0.6%), with a cutoff of 450 eV. Its points began at PBEsol's, and it had no search of its own for other sites or paths.", "RPBE": "Converged in the same way at its own lattice constant (+2.1%), with a cutoff of 420 eV. Its points began at PBEsol's, and it had no search of its own for other sites or paths.", "search": "The learned potential PET-OMat-S v1.0.0 and then PET-OMAD-S v1.0.0, corrected to this case's 10 PBEsol points, proposed the structures. From 6 unlike places it found 1 site and traced 2 paths between sites, and 2 exchanges with one surface atom, of which DFT followed the lowest if it came within about 0.6 eV of the hops. Every energy here is DFT's, but which sites a saddle joins, and the stability of each point in other directions, rest on that corrected potential. An exchange that DFT didn't follow can still end far below the adatom's lowest site.", "left_out": "The energies have no zero-point or thermal part, and no spin–orbit coupling. The cell is neutral, and the surface has no defects but those named."}, "known_errors": ["Against 87 measured barriers on flat faces, mostly of metals, r²SCAN+rVV10's median error is 26% (0.08 eV), more often too high than too low, which misses our mark of 20%. Between cases that share an adatom or a substrate and differ by over 0.1 eV, it has the right order in 169 of 186 pairs, with a mean error of 47% of the mean difference. The measurements have errors too, and those of different laboratories sometimes differ severalfold. On the 67 that all three have, the median errors are 25% in r²SCAN+rVV10, 26% in PBEsol and 19% in RPBE.", "Against 26 measured adsorption energies of metal atoms, nearly all on metals, r²SCAN+rVV10's median error is 26% (0.53 eV; always guessing the measured median gives 15%), and it binds too strongly in 21. That misses our mark of 10%.", "A harder search from other starts, begun on another potential, was made for 24 random cases of this sort. It changed none of 31 barriers by over 0.03 eV, and 2 more had a value in only one of the searches. Rearranged structures are only met by chance, and it met one over 0.1 eV below the usual search's lowest in 1 of those cases. In one its lowest site was 1.6 eV (20%) higher.", "In 15 random cases on flat metals, two more layers with a finer k-mesh and more vacuum changed barriers by a mean of 0.01 eV (2% of their mean size) and at most 0.03 eV, and adsorption energies by a mean of 0.04 eV (1% or less of their mean size) and at most 0.14 eV. In 1 case the larger cell gave no barrier. In one more the two cells' lowest sites were unlike structures, 2.8 eV apart.", "In 11 random cases on flat metals, a wider cell changed barriers by a mean of 0.01 eV (3% of their mean size) and at most 0.07 eV, and adsorption energies by a mean of 0.04 eV (1% of their mean size) and at most 0.11 eV. In one more the two cells' lowest sites were unlike structures, 1.1 eV apart."], "meanings": "An adsorption energy is from the clean slab and the free atom, and is negative where the atom binds. A barrier for hopping is the highest saddle on the lowest route that was found from the adatom's lowest site to a copy of it, less that site's energy. A structure counts as rearranged, and not as a site, if an atom of the slab has left its place, or if the adatom lies over 2 Å below where it would touch the slab from above (by covalent radii).", "doubts": ["Some of these results are doubtful; see the notes after them."], "energies_eV": {"barrier for hopping, in the easiest direction": {"PBEsol": 0.347, "r²SCAN+rVV10": 0.344, "RPBE": 0.325}, "adsorption energy": {"PBEsol": -5.168, "r²SCAN+rVV10": -5.073, "RPBE": -4.159}}, "agreement_between_methods": ["The barrier for hopping spans 0.022 eV among these 3 methods, or 6% of their mean size.", "The adsorption energy spans 1.009 eV among these 3 methods, or 21% of their mean size.", "They agree on the sign of each energy that more than one of them gives."], "rates_per_second": {"about": "At 25, 100, 250 and 400 °C, for crossing one copy of that saddle from the site that its barrier counts from, by transition-state theory with no tunnelling or recrossing. Every method takes PBEsol's prefactors, which treat the adatom alone, on a held slab, as a quantum harmonic oscillator. The prefactors haven't been checked against measurements, and an error of 0.1 eV in a barrier changes a rate 49-fold at 25 °C and 5.6-fold at 400 °C.", "hopping, in the easiest direction": {"prefactor": "1.7e12, 1.7e12, 1.7e12, 1.7e12 (from vibrations of 1.6, 2.9 and 5.3 THz at the site, and 2.8 and 5.3 THz across the saddle)", "PBEsol": "2.3e6, 3.4e7, 7.6e8, 4.2e9", "r²SCAN+rVV10": "2.6e6, 3.8e7, 8.1e8, 4.4e9", "RPBE": "5.4e6, 6.8e7, 1.2e9, 6.1e9", "fastest_over_slowest": "2.4, 2, 1.6, 1.5"}}, "routes_in_PBEsol": {"barrier for hopping, in the easiest direction": "Routes of this height span the whole plane. On the corrected potential one of them has 1 move, of 2.6 Å, and advances by (-0.8, 2.4) Å."}, "sites_and_saddles_in_PBEsol": {"lowest site": {"place": "a long bridge (the lattice's own site)", "nearest_neighbours_A": "2 V at 2.42, 2 V at 2.73", "height_over_the_clean_slab's_outermost_atom_A": 1.87, "most_displaced_atom_of_the_slab": "V, by 0.08 Å", "adatom's_Bader_charge_e": -0.74, "adatom's_Hirshfeld_moment_muB": 0.0, "change_in_the_work_function_eV": -0.23, "atoms_around_the_adatom_A": "Pd 0.00 0.00 0.00; V -0.89 -1.27 -1.85; V 0.89 1.27 -1.85; V -1.68 1.19 -1.80; V 1.68 -1.19 -1.80; V 0.00 0.00 -3.85; V 0.01 -3.61 -1.86; V 3.41 1.19 -1.86; V -3.41 -1.19 -1.86; V -0.02 3.61 -1.86"}, "saddle of the hop": {"energy_over_the_lowest_site_eV": 0.347, "place": "a short bridge", "nearest_neighbours_A": "2 V at 2.38", "height_over_the_clean_slab's_outermost_atom_A": 1.88, "most_displaced_atom_of_the_slab": "V, by 0.14 Å", "adatom's_Bader_charge_e": -0.71, "adatom's_Hirshfeld_moment_muB": 0.0, "change_in_the_work_function_eV": -0.22, "adatom's_rough_share_of_the_motion_along_the_path": 0.94, "atoms_around_the_adatom_A": "Pd 0.00 0.00 0.00; V -1.41 0.03 -1.92; V 1.41 -0.03 -1.92; V 0.44 2.32 -1.79; V -0.44 -2.32 -1.79; V -2.13 2.39 -1.85; V 2.13 -2.40 -1.85; V -0.41 1.21 -3.87; V 0.41 -1.21 -3.87"}}, "clean_surface": {"work_function_eV": {"PBEsol": 4.88, "r²SCAN+rVV10": 4.93, "RPBE": 4.61}, "top_layer's_d_band_centre_from_the_Fermi_level_eV": {"PBEsol": {"V": 0.76}}, "largest_Hirshfeld_moment_of_an_atom_muB": {"PBEsol": 0.0, "r²SCAN+rVV10": 1.69, "RPBE": 0.61}}, "free_atom": {"moment_muB": {"PBEsol": 0.0, "r²SCAN+rVV10": 0.0, "RPBE": 0.0}}, "notes_on_the_results": {"doubts": ["The clean slab is magnetic in r²SCAN+rVV10 (up to 1.69 μB on an atom) and RPBE (up to 0.61 μB on an atom), but not in PBEsol. That magnetism may be an error of the functional, which its values then carry."]}, "run_times": ["r²SCAN+rVV10 relaxation of a bulk metal in the DFT code (1 atoms): 10 s on 8 vCPUs (AMD EPYC).", "r²SCAN+rVV10 relaxation of a clean slab (64 atoms): 3,314 s on 16 vCPUs (AMD EPYC).", "PBEsol relaxation of a bulk metal in the DFT code (1 atoms): 11 s on 8 vCPUs (AMD EPYC).", "PBEsol relaxation of a clean slab, 2 runs (64 atoms): 143 to 254 s each on 16 vCPUs (AMD EPYC).", "search for sites and paths on the learned potential PET-OMat-S v1.0.0 (65 atoms): 106 s on 8 vCPUs (Intel Xeon).", "PBEsol single points that steer the search in the DFT code, 3 runs (65 atoms): 12 to 15 s each on one H100.", "search for sites and paths on the learned potential PET-OMAD-S v1.0.0, corrected to the DFT points so far, 2 runs (65 atoms): 189 to 212 s each on 8 vCPUs (AMD EPYC, Intel Xeon).", "PBEsol points that settle a minimum, and its search for lower states, in the DFT code (65 atoms): 33 s on one H100.", "PBEsol points that settle a saddle, and its search for lower states, in the DFT code (65 atoms): 41 s on one H100.", "PBEsol single point of a clean slab, with the search for lower states, in the DFT code (64 atoms): 211 s on 16 vCPUs (AMD EPYC).", "PBEsol states of a free atom in the DFT code (1 atoms): 14 s on 8 vCPUs (AMD EPYC).", "PBEsol single points for the adatom's vibrations in the DFT code, 2 runs (65 atoms): 19 to 31 s each on one H100.", "r²SCAN+rVV10 single point of a clean slab, with the search for lower states, in the DFT code (64 atoms): 367 s on 16 vCPUs (AMD EPYC).", "r²SCAN+rVV10 states of a free atom in the DFT code (1 atoms): 108 s on 8 vCPUs (AMD EPYC).", "r²SCAN+rVV10 points that settle a minimum, and its search for lower states, in the DFT code (65 atoms): 44 s on one H100.", "r²SCAN+rVV10 points that settle a saddle, and its search for lower states, in the DFT code (65 atoms): 57 s on one H100.", "RPBE relaxation of a bulk metal in the DFT code (1 atoms): 10 s on 8 vCPUs (AMD EPYC).", "RPBE relaxation of a clean slab, 2 runs (64 atoms): 353 to 383 s each on 16 vCPUs (AMD EPYC).", "RPBE single point of a clean slab, with the search for lower states, in the DFT code (64 atoms): 347 s on 16 vCPUs (AMD EPYC).", "RPBE states of a free atom in the DFT code (1 atoms): 18 s on 8 vCPUs (AMD EPYC).", "RPBE points that settle a minimum, and its search for lower states, in the DFT code (65 atoms): 41 s on one H100.", "RPBE points that settle a saddle, and its search for lower states, in the DFT code (65 atoms): 40 s on one H100."]}